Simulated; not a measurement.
{"formula": "SiAsS", "space_group": "P-1", "property": "infrared spectrum", "method": {"name": "r²SCAN+rVV10, from the harmonic vibrations at Γ and the Born charges, with the response to a field in r²SCAN", "program": "dft", "known_error": "In our tests of r²SCAN on 200 measured infrared and Raman lines of 41 crystals, half of the frequencies were within 1.6% and nine in ten within 7%, soft ones worst, but no intensity was compared with a measurement."}, "notes": ["By symmetry, the optical modes are 9Ag, seen in Raman spectra alone; and 6Au, seen in infrared spectra alone.", "Only a few kinds of bond are examined in naming a mode's motion, so it may also stretch others.", "The lines are at their harmonic, transverse frequencies. Stability away from Γ wasn't calculated. Intensities are areas, averaged over directions and for a mole of the formula as it's written. A relative one has the largest as 100, and is null where symmetry forbids the line. Only the main shares of the kinetic energy are given.", "The remaining notes are on the crystal's structure and ground state.", "The gap in r²SCAN+rVV10 is typically 20 to 30% too narrow, by our tests."], "structure": {"cell": {"a": 4.395, "b": 5.847, "c": 6.075, "alpha": 66.33, "beta": 78.28, "gamma": 89.91}, "sites": [["Si", "2i", 0.0006, 0.2602, 0.4987], ["As", "2i", 0.4016, 0.0789, 0.3075], ["S", "2i", 0.1311, 0.3933, 0.7529]], "relaxed_in": "r²SCAN+rVV10", "starting_structure": "a calculated one from the Alexandria database"}, "values": {"infrared_active_lines": 6, "strongest_line_cm-1": 431, "its_intensity_km_per_mol": 766, "total_intensity_km_per_mol": 1061, "highest_polar_longitudinal_frequency_cm-1": 550, "lines": [{"frequency_cm-1": 115, "symmetry": "Ag", "relative_intensity": null, "raman_active": true, "kinetic_energy": "As 74%, Si 20%"}, {"frequency_cm-1": 138, "symmetry": "Ag", "relative_intensity": null, "raman_active": true, "kinetic_energy": "S 98%"}, {"frequency_cm-1": 149, "symmetry": "Au", "relative_intensity": 0, "raman_active": false, "kinetic_energy": "S 72%, As 26%"}, {"frequency_cm-1": 155, "symmetry": "Au", "relative_intensity": 0, "raman_active": false, "kinetic_energy": "As 43%, S 37%, Si 20%"}, {"frequency_cm-1": 189, "symmetry": "Ag", "relative_intensity": null, "raman_active": true, "kinetic_energy": "S 49%, Si 44%"}, {"frequency_cm-1": 209, "symmetry": "Ag", "relative_intensity": null, "raman_active": true, "kinetic_energy": "As 93%"}, {"frequency_cm-1": 238, "symmetry": "Au", "relative_intensity": 0, "raman_active": false, "kinetic_energy": "As 43%, S 43%"}, {"frequency_cm-1": 242, "symmetry": "Ag", "relative_intensity": null, "raman_active": true, "kinetic_energy": "As 97%"}, {"frequency_cm-1": 342, "symmetry": "Ag", "relative_intensity": null, "raman_active": true, "kinetic_energy": "Si 79%, As 19%"}, {"frequency_cm-1": 350, "symmetry": "Ag", "relative_intensity": null, "raman_active": true, "kinetic_energy": "S 70%, Si 23%"}, {"frequency_cm-1": 404, "symmetry": "Au", "relative_intensity": 23, "raman_active": false, "kinetic_energy": "Si 78%, As 19%"}, {"frequency_cm-1": 430, "symmetry": "Ag", "relative_intensity": null, "raman_active": true, "kinetic_energy": "Si 57%, S 43%", "motion": "stretches Si–S"}, {"frequency_cm-1": 431, "symmetry": "Au", "relative_intensity": 100, "raman_active": false, "kinetic_energy": "Si 65%, S 33%", "motion": "stretches Si–S"}, {"frequency_cm-1": 538, "symmetry": "Au", "relative_intensity": 14, "raman_active": false, "kinetic_energy": "Si 58%, S 42%", "motion": "stretches Si–S"}, {"frequency_cm-1": 541, "symmetry": "Ag", "relative_intensity": null, "raman_active": true, "kinetic_energy": "Si 72%, S 27%", "motion": "stretches Si–S"}]}, "ground_state": {"method": "r²SCAN+rVV10", "program": "dft", "energy_above_hull_meV_per_atom": 67, "magnetic_order": "none"}, "notes_on_the_results": {"notes": ["The Born charges, as means over directions and each element's atoms, are 2.25 for Si, −0.60 for As and −1.65 for S. A line's dipole needn't follow from the mean Born charges, since their principal values run from 0.75 to 3.80 for Si, from −1.15 to 0.26 for As and from −2.89 to −0.61 for S."]}, "run_times": {"this_property": ["r²SCAN+rVV10 finite-difference Γ-point phonons with their ground state (6 atoms, 112 k-points): 35 s on 16 vCPUs (AMD EPYC).", "r²SCAN DFPT permittivity and Born charges with their ground state (6 atoms, 112 k-points, further k-points of its own for the field's response): 28 s on 16 vCPUs (AMD EPYC).", "Together these used 17 vCPU-minutes."]}}